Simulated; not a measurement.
{"formula": "V2O5", "space_group": "Pbam", "property": "orbital make-up of the electronic states", "method": {"name": "r²SCAN, with Löwdin's projections of the states", "program": "our DFT code", "known_error": "In our tests on 61 crystals, our DFT code and VASP agreed within 0.05 eV on a centre and 1 point on a share nine times in ten, but another choice of orbitals often changes a share by 10 to 60% of itself, and typically moves a centre by 0.1 eV, or by 0.3 for an early metal's d and 0.7 for a metal's p."}, "notes": ["Our DFT code projects the states on free atoms' orbitals, made orthogonal by Löwdin's method, and our own script averages over energy, so counts and shares are approximate.", "A shell's centre is the mean energy of the middle 80% of its filled states, over all its element's atoms, and its marks are the means around their 10% and 90% points. Its count includes its share of the bonds, so a formally empty shell has one too.", "What a shell has below the lowest energy that is counted, as in the 2s bands of N, O and F, is left out, so its count can be short.", "Energies are from the valence-band top, and states are counted down to −12 eV. A shell may have gaps between its marks, so its centre is a mean and needn't be a level. Weight in a distant band can pull a mark far out, and the centre too.", "The shares of the highest filled and the lowest empty state are means over any states that are degenerate with them. Those within 0.3 eV can differ, since a flatter band nearby can outweigh that state.", "The rest of the states lies in shells that aren't named, such as most elements' outer s, or in no orbital, as between the atoms. Most metals' empty p shells aren't projected on, so their neighbours' counts and shares take in part of that weight.", "The remaining notes are on the crystal's structure and ground state.", "The gap in r²SCAN is typically 20 to 30% too narrow, by our tests."], "caution": "The crystal's structure or ground state is in some doubt; see the notes after the results.", "structure": {"cell": {"a": 4.875, "b": 12.166, "c": 3.222}, "sites": [["V", "4g", 0.1268, 0.1363, 0], ["O", "2a", 0, 0, 0], ["O", "4g", -0.1519, 0.2079, 0], ["O", "4h", 0.2152, 0.6283, 0.5]], "relaxed_in": "r²SCAN", "starting_structure": "a calculated one from the Materials Project"}, "values": {"filled_shells": {"V 3d": {"electrons_per_atom": 2.9, "centre_eV": -3.56, "lower_mark_eV": -4.7, "upper_mark_eV": -1.7}, "O 2p": {"electrons_per_atom": 4.7, "centre_eV": -2.57, "lower_mark_eV": -4.5, "upper_mark_eV": -0.6}}, "shares_within_0.3_eV_of_the_valence_band_top_percent": {"O 2p": 95, "V 3d": 4, "the rest": 1}, "shares_within_0.3_eV_of_the_conduction_band_bottom_percent": {"V 3d": 91, "O 2p": 8}, "shares_of_the_highest_filled_state_percent": {"O 2p": 97, "V 3d": 3, "the rest": 1}, "shares_of_the_lowest_empty_state_percent": {"V 3d": 97, "O 2p": 2}}, "ground_state": {"method": "r²SCAN", "program": "our DFT code", "energy_above_hull_meV_per_atom": 62, "magnetic_order": "none"}, "notes_on_the_results": {"notes": ["The remaining notes are on the crystal's structure and ground state.", "The crystal's relaxation moved far from the starting structure.", "The crystal lies 62 meV per atom above another structure of this formula, one from our own calculations in space group P4/n.", "Another structure of this formula, a measured one (COD 2020756) in space group Pmmn, lies 50 meV per atom below the crystal."]}, "run_times": {"this_property": ["Our DFT code, r²SCAN single point with density of states (14 atoms, 120 k-points, 1,020-point k-mesh for the density of states): 14 s on 16 vCPUs (AMD EPYC)."]}}